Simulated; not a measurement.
{"formula": "PbCdMnF6", "space_group": "P-31c", "property": "orbital make-up of the electronic states", "method": {"name": "r²SCAN+U (U = 1.7 eV on Mn), with Löwdin's projections of the states", "program": "our DFT code", "known_error": "In our tests on eleven compounds of Cr to Ni, VASP's U, which acts on other orbitals than our DFT code's, gave the d states 1 to 9 points more of the valence edge, in one made the lowest empty state another band's, and moved the d states' centre up by up to 0.4 eV and the anion's p down by up to 0.6 in the five where those were compared, while another choice of orbitals often changes a share by 10 to 60% of itself."}, "notes": ["Our DFT code projects the states on free atoms' orbitals, made orthogonal by Löwdin's method, and our own script averages over energy, so counts and shares are approximate.", "A shell's centre is the mean energy of the middle 80% of its filled states, over all its element's atoms, and its marks are the means around their 10% and 90% points. Its count includes its share of the bonds, so a formally empty shell has one too.", "What a shell has below the lowest energy that is counted, as in the 2s bands of N, O and F, is left out, so its count can be short.", "In our tests against measurement (in arXiv:1505.05245 and arXiv:2007.11150), r²SCAN put the d states of Zn and Cd 1.6 to 3.2 eV too high.", "Energies are from the valence-band top, and states are counted down to −12 eV, or −17 for Pb 6s and Cd 4d. A shell may have gaps between its marks, so its centre is a mean and needn't be a level. Weight in a distant band can pull a mark far out, and the centre too.", "The U lowers the filled states of the shell that it acts on and raises the empty ones, so these figures depend on its size.", "The shares of the highest filled and the lowest empty state are means over any states that are degenerate with them. Those within 0.3 eV can differ, since a flatter band nearby can outweigh that state.", "These states are calculated without spin–orbit coupling, which would split Pb 6p.", "The remaining notes are on the crystal's structure and ground state.", "In our tests on five chlorides and bromides, the gap in r²SCAN with a U was up to 1.5 eV too narrow. We have tested no fluoride, whose gap may be several eV too narrow.", "With spin–orbit coupling a gap in r²SCAN+U is usually too narrow, so it needn't be nearer the real one than the gap without.", "r²SCAN+U can choose the wrong magnetic order, or give one to a crystal that really has none."], "caution": "Some of these results are doubtful; see the notes after them.", "values": {"filled_shells": {"Pb 6s": {"electrons_per_atom": 1.9, "centre_eV": -5.81, "lower_mark_eV": -8.1, "upper_mark_eV": -1.9}, "Pb 6p": {"electrons_per_atom": 0.6, "centre_eV": -4.79, "lower_mark_eV": -6.1, "upper_mark_eV": -2.8}, "Cd 4d": {"electrons_per_atom": 10.0, "centre_eV": -7.2, "lower_mark_eV": -7.7, "upper_mark_eV": -4.6}, "Mn 3d": {"electrons_per_atom": 5.1, "centre_eV": -1.87, "lower_mark_eV": -5.1, "upper_mark_eV": -0.3}, "F 2p": {"electrons_per_atom": 5.7, "centre_eV": -4.25, "lower_mark_eV": -6.0, "upper_mark_eV": -2.8}}, "shares_within_0.3_eV_of_the_valence_band_top_percent": {"Mn 3d": 65, "F 2p": 30, "Pb 6s": 2, "Pb 6p": 1, "the rest": 2}, "shares_within_0.3_eV_of_the_conduction_band_bottom_percent": {"Pb 6p": 44, "F 2p": 10, "Pb 6s": 1, "the rest": 46}, "shares_of_the_highest_filled_state_percent": {"Mn 3d": 58, "F 2p": 35, "Pb 6s": 6, "the rest": 1}, "shares_of_the_lowest_empty_state_percent": {"Pb 6p": 45, "F 2p": 9, "the rest": 46}, "other_spins_edge_below_the_valence_band_top_eV": 1.61, "other_spins_edge_above_the_conduction_band_bottom_eV": 0.17, "top_and_bottom_have_opposite_spins": false}, "structure": {"cell": {"a": 5.743, "c": 10.176}, "sites": [["Pb", "2b", 0, 0, 0], ["Cd", "2c", "1/3", "2/3", 0.25], ["Mn", "2d", "2/3", "1/3", 0.25], ["F", "12i", 0.0146, 0.3611, 0.6385]], "relaxed_in": "r²SCAN+U (U = 1.7 eV on Mn)", "starting_structure": "a calculated one from the Alexandria database"}, "ground_state": {"method": "r²SCAN+U", "program": "our DFT code", "energy_above_hull_meV_per_atom": 46, "magnetic_order": "ferromagnetic", "kind_of_order_is_decided_in_this_method": false}, "notes_on_the_results": {"notes": ["The rest of the states lies in shells that aren't named, such as most elements' outer s, or in no orbital, as between the atoms. At the conduction-band bottom it is so large that the named shells are a poor description. Most metals' empty p shells aren't projected on, so their neighbours' counts and shares take in part of that weight.", "The remaining notes are on the crystal's structure and ground state.", "The magnetic order is undecided, since the lowest states are too close to rank with confidence.", "The gap depends on the order: in r²SCAN+U and on the same k-points, another state, with opposed spins and no net moment, has a gap that is 0.20 eV wider."]}, "run_times": {"this_property": ["Our DFT code, r²SCAN+U single point with density of states (18 atoms, 75 k-points, 726-point k-mesh for the density of states, spin-polarised): 48 s on 16 vCPUs (Intel Xeon)."]}}